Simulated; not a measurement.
{"material": "Al(001) on Al-ended Ta₂AlC(0001) (211 MAX structure)", "family": "metal films on ceramics with which they would react", "design": {"metal": "Al(001)", "substrate": "Ta2AlC(0001):Al"}, "interface": "Al(001) on Al-ended Ta₂AlC(0001) (211 MAX structure)", "metal_structure": "fcc", "model": "A clean film on a clean face, at 0 K. It is strained to a common cell with at least six of its atoms to a layer, and never to a smaller one or a multiple of that, even where the two lattices match, so it usually meets the face at many different sites. The work of adhesion is the work to part them, or twice the metal's surface energy if that is less. The contact angle follows from it by the Young–Dupré equation.", "method": "r²SCAN+rVV10 with PAW at 450 eV, in the DFT code. The learned potential PET-MAD searched for the face's reconstruction and the film's placing, and DFT relaxed the lowest that it found, with the ceramic's lower half held and the film's outer layers rigid. There is no dipole correction. Each material's crystal and surface energy, and an insulator's band edges, were calculated once beforehand, and aren't among this design's timed runs.", "check_against_measurements": {"summary": "This method failed its check. On 45 pairs that would react, changes in the work of adhesion were 1.3 J/m² from those of liquid drops, mostly read at second hand, where 0.45 was allowed and predicting none gives 0.94. Under half of the large changes had the right sign. The drops' works were divided by 0.78, for temperature. A real drop lies on the products of its reaction, while this film lies on the unreacted crystal. The angle was not scored, and the height and any barrier are unchecked.", "properties": {}}, "known_limit": "The work to part is the strained film's, while the metal's surface energy is the unstrained one. The contact angle, the cap on the work of adhesion and any interface energy therefore mix the two, and may be biased where the strain changes the film's area by over 5%, as it does in this cell. The size of that bias wasn't calculated.", "warnings": ["This face's ending names its highest atoms, or an ionic crystal's highest cation, which needn't make up its whole outer plane."], "work_of_adhesion_J_per_m2": 2.39, "work_to_part_J_per_m2": 2.53, "work_to_part_before_sides_relax_J_per_m2": 2.55, "work_to_part_by_PET_MAD_J_per_m2": 2.08, "given_back_as_sides_relax_J_per_m2": {"film": 0.01, "ceramic": 0.01}, "contact_angle_degrees": 0, "metal_surface_energy_J_per_m2": 1.2, "ceramic_surface_energy_mean_of_both_faces_J_per_m2": 2.78, "first_layer_above_highest_ceramic_atom_angstrom": 2.19, "first_layer_to_nearest_ceramic_atom": {"Al–Al": {"least_angstrom": 2.67, "mean_angstrom": 2.69, "film_atoms": 12, "film_atoms_near_the_least": 12, "near_means_within_angstrom": 0.35}, "Al–Ta": {"least_angstrom": 4.45, "mean_angstrom": 4.57, "film_atoms": 12, "film_atoms_near_the_least": 12, "near_means_within_angstrom": 0.35}, "Al–C": {"least_angstrom": 5.76, "mean_angstrom": 5.8, "film_atoms": 12, "film_atoms_near_the_least": 12, "near_means_within_angstrom": 0.35}}, "in_the_top_angstrom_of_a_cell_of_the_bare_face": "1 Al", "area_angstrom2": 89.7, "film_principal_strains": [-0.0028, -0.0579], "angle_as_laid_between_film_shortest_in_plane_bond_and_face_shortest_repeat_degrees": 0.0, "k_mesh": [5, 2, 1], "crystals": ["Ta₂AlC is indexed in P63/mmc, with a = 3.069 Å, c = 13.909 Å, as DFT relaxed it. It started from the Materials Project's entry mp-1025441, which PET-MAD relaxed first."], "structure_relaxed_by_PET_MAD": {"cell_angstrom": [[4.603, 2.658, 0.0], [-10.74, 13.288, 0.0], [0.0, 0.0, 31.103]], "elements": ["Al", "Al", "Al", "Al", "Al", "Al", "Al", "Al", "Al", "Al", "Al", "Ta", "Ta", "Ta", "Ta", "Ta", "Ta", "Ta", "Ta", "Ta", "Ta", "Ta", "C", "C", "C", "C", "C", "C", "C", "C", "C", "C", "C", "Ta", "Ta", "Ta", "Ta", "Ta", "Ta", "Ta", "Ta", "Ta", "Ta", "Ta", "Al", "Al", "Al", "Al", "Al", "Al", "Al", "Al", "Al", "Al", "Al", "Ta", "Ta", "Ta", "Ta", "Ta", "Ta", "Ta", "Ta", "Ta", "Ta", "Ta", "C", "C", "C", "C", "C", "C", "C", "C", "C", "C", "C", "Ta", "Ta", "Ta", "Ta", "Ta", "Ta", "Ta", "Ta", "Ta", "Ta", "Ta", "Al", "Al", "Al", "Al", "Al", "Al", "Al", "Al", "Al", "Al", "Al", "Al", "Al", "Al", "Al", "Al", "Al", "Al", "Al", "Al", "Al", "Al", "Al", "Al", "Al", "Al", "Al", "Al", "Al", "Al", "Al", "Al", "Al", "Al", "Al", "Al", "Al", "Al", "Al", "Al", "Al", "Al", "Al", "Al", "Al", "Al", "Al", "Al"], "positions_angstrom": [[-7.663, 11.46, 17.172], [-6.12, 8.813, 17.203], [-4.641, 11.552, 17.19], [-4.581, 6.176, 17.241], [-3.119, 8.886, 17.164], [1.553, 6.201, 17.266], [-1.584, 6.206, 17.149], [3.072, 3.565, 17.259], [-0.031, 3.509, 17.146], [-6.158, 14.207, 17.225], [1.528, 0.829, 17.152], [-6.134, 12.41, 14.988], [-4.603, 9.753, 14.985], [-7.662, 9.737, 14.986], [-3.07, 7.094, 14.987], [-1.523, 9.741, 14.992], [-1.532, 4.43, 14.992], [0.013, 7.089, 15.001], [0.007, 1.764, 14.991], [1.547, 4.434, 15.004], [-9.197, 12.392, 14.986], [3.078, 1.778, 14.997], [-7.669, 13.29, 13.727], [-6.135, 10.632, 13.722], [-4.596, 13.284, 13.721], [-4.6, 7.975, 13.723], [-3.063, 10.627, 13.724], [-3.063, 5.317, 13.728], [-1.528, 7.97, 13.731], [-1.527, 2.658, 13.729], [0.006, 5.314, 13.737], [4.61, 2.656, 13.725], [1.539, 2.659, 13.735], [-7.669, 11.517, 12.459], [-6.136, 8.858, 12.459], [-4.602, 11.517, 12.458], [-4.601, 6.2, 12.462], [-3.066, 8.859, 12.461], [1.536, 6.201, 12.466], [-1.53, 6.202, 12.465], [3.069, 3.545, 12.464], [0.003, 3.546, 12.466], [-6.137, 14.175, 12.46], [1.537, 0.889, 12.463], [-6.137, 12.402, 10.207], [-4.603, 9.744, 10.207], [-7.672, 9.744, 10.207], [-3.069, 7.087, 10.207], [-1.534, 9.744, 10.207], [-1.534, 4.429, 10.207], [-0.0, 7.087, 10.207], [-0.0, 1.772, 10.207], [1.534, 4.429, 10.207], [-9.206, 12.402, 10.207], [3.069, 1.772, 10.207], [-7.67, 11.516, 7.965], [-6.136, 8.859, 7.965], [-4.601, 11.516, 7.965], [-4.601, 6.201, 7.965], [-3.067, 8.859, 7.965], [1.536, 6.201, 7.965], [-1.532, 6.201, 7.965], [3.07, 3.544, 7.965], [0.002, 3.544, 7.965], [-6.136, 14.174, 7.965], [-9.204, 14.174, 7.965], [-7.67, 13.288, 6.7], [-6.135, 10.631, 6.7], [-4.601, 13.288, 6.7], [-4.601, 7.973, 6.7], [-3.067, 10.631, 6.7], [-3.067, 5.316, 6.7], [-1.532, 7.973, 6.7], [-1.532, 2.658, 6.7], [0.002, 5.316, 6.7], [-10.738, 13.288, 6.7], [1.536, 2.658, 6.7], [-6.135, 12.403, 5.5], [-4.6, 9.745, 5.5], [-7.669, 9.745, 5.5], [-3.066, 7.088, 5.5], [-1.532, 9.745, 5.5], [-1.532, 4.43, 5.5], [0.003, 7.088, 5.5], [0.003, 1.773, 5.5], [1.537, 4.43, 5.5], [-9.203, 12.403, 5.5], [-7.669, 15.06, 5.5], [-8.187, 15.115, 19.445], [-9.596, 17.559, 19.439], [-11.003, 20.0, 19.441], [-12.418, 22.438, 19.449], [-13.834, 24.88, 19.46], [-15.25, 27.319, 19.473], [-5.915, 16.459, 19.486], [-7.314, 18.872, 19.495], [-8.703, 21.287, 19.492], [-14.702, 21.056, 19.48], [-16.107, 23.5, 19.466], [-17.519, 25.951, 19.455], [-8.627, 13.206, 21.498], [-10.042, 15.658, 21.496], [-11.456, 18.11, 21.497], [-12.871, 20.562, 21.496], [-14.284, 23.011, 21.499], [-15.696, 25.451, 21.508], [-6.363, 14.59, 21.524], [-7.762, 17.008, 21.54], [-9.156, 19.424, 21.545], [-10.55, 21.843, 21.534], [-11.946, 24.269, 21.515], [-13.35, 26.706, 21.503], [-8.191, 15.117, 23.609], [-9.597, 17.553, 23.609], [-11.004, 19.989, 23.609], [-12.41, 22.426, 23.609], [-13.817, 24.862, 23.609], [-15.223, 27.298, 23.609], [-5.889, 16.446, 23.609], [-7.296, 18.882, 23.609], [-8.702, 21.318, 23.609], [-14.712, 21.097, 23.609], [-16.118, 23.533, 23.609], [-17.525, 25.969, 23.609], [-8.638, 13.235, 25.603], [-10.045, 15.671, 25.603], [-11.451, 18.107, 25.603], [-12.858, 20.543, 25.603], [-14.264, 22.979, 25.603], [-15.671, 25.415, 25.603], [-6.337, 14.564, 25.603], [-7.743, 17.0, 25.603], [-9.15, 19.436, 25.603], [-10.556, 21.872, 25.603], [-11.963, 24.308, 25.603], [-13.369, 26.744, 25.603]]}, "structure_relaxed_by_DFT": {"cell_angstrom": [[4.603, 2.658, 0.0], [-10.74, 13.288, 0.0], [0.0, 0.0, 31.103]], "elements": ["Al", "Al", "Al", "Al", "Al", "Al", "Al", "Al", "Al", "Al", "Al", "Ta", "Ta", "Ta", "Ta", "Ta", "Ta", "Ta", "Ta", "Ta", "Ta", "Ta", "C", "C", "C", "C", "C", "C", "C", "C", "C", "C", "C", "Ta", "Ta", "Ta", "Ta", "Ta", "Ta", "Ta", "Ta", "Ta", "Ta", "Ta", "Al", "Al", "Al", "Al", "Al", "Al", "Al", "Al", "Al", "Al", "Al", "Ta", "Ta", "Ta", "Ta", "Ta", "Ta", "Ta", "Ta", "Ta", "Ta", "Ta", "C", "C", "C", "C", "C", "C", "C", "C", "C", "C", "C", "Ta", "Ta", "Ta", "Ta", "Ta", "Ta", "Ta", "Ta", "Ta", "Ta", "Ta", "Al", "Al", "Al", "Al", "Al", "Al", "Al", "Al", "Al", "Al", "Al", "Al", "Al", "Al", "Al", "Al", "Al", "Al", "Al", "Al", "Al", "Al", "Al", "Al", "Al", "Al", "Al", "Al", "Al", "Al", "Al", "Al", "Al", "Al", "Al", "Al", "Al", "Al", "Al", "Al", "Al", "Al", "Al", "Al", "Al", "Al", "Al", "Al"], "positions_angstrom": [[-7.648, 11.453, 17.13], [-6.09, 8.79, 17.168], [-4.644, 11.584, 17.153], [-4.548, 6.159, 17.195], [-3.11, 8.896, 17.115], [1.574, 6.206, 17.204], [-1.566, 6.207, 17.089], [3.079, 3.594, 17.202], [-0.018, 3.523, 17.082], [-6.16, 14.251, 17.186], [1.534, 0.843, 17.097], [-6.137, 12.41, 14.946], [-4.604, 9.748, 14.943], [-7.667, 9.74, 14.945], [-3.068, 7.087, 14.935], [-1.526, 9.741, 14.945], [-1.533, 4.429, 14.929], [0.009, 7.088, 14.942], [0.001, 1.772, 14.931], [1.542, 4.435, 14.941], [-9.204, 12.4, 14.938], [3.072, 1.78, 14.943], [-7.672, 13.292, 13.685], [-6.139, 10.635, 13.687], [-4.6, 13.284, 13.685], [-4.604, 7.976, 13.682], [-3.065, 10.627, 13.687], [-3.068, 5.317, 13.675], [-1.531, 7.971, 13.683], [-1.533, 2.657, 13.673], [0.002, 5.316, 13.679], [4.606, 2.655, 13.678], [1.535, 2.66, 13.68], [-7.672, 11.516, 12.426], [-6.139, 8.86, 12.426], [-4.603, 11.514, 12.426], [-4.605, 6.203, 12.422], [-3.068, 8.859, 12.425], [1.533, 6.201, 12.418], [-1.533, 6.202, 12.421], [3.069, 3.541, 12.419], [0.002, 3.544, 12.42], [-6.136, 14.17, 12.423], [1.536, 0.885, 12.422], [-6.137, 12.402, 10.207], [-4.603, 9.744, 10.207], [-7.672, 9.744, 10.207], [-3.069, 7.087, 10.207], [-1.534, 9.744, 10.207], [-1.534, 4.429, 10.207], [0.0, 7.087, 10.207], [0.0, 1.772, 10.207], [1.534, 4.429, 10.207], [-9.206, 12.402, 10.207], [3.069, 1.772, 10.207], [-7.67, 11.516, 7.965], [-6.136, 8.859, 7.965], [-4.601, 11.516, 7.965], [-4.601, 6.201, 7.965], [-3.067, 8.859, 7.965], [1.536, 6.201, 7.965], [-1.532, 6.201, 7.965], [3.07, 3.544, 7.965], [0.002, 3.544, 7.965], [-6.136, 14.174, 7.965], [-9.204, 14.174, 7.965], [-7.67, 13.288, 6.7], [-6.135, 10.631, 6.7], [-4.601, 13.288, 6.7], [-4.601, 7.973, 6.7], [-3.067, 10.631, 6.7], [-3.067, 5.316, 6.7], [-1.532, 7.973, 6.7], [-1.532, 2.658, 6.7], [0.002, 5.316, 6.7], [-10.738, 13.288, 6.7], [1.536, 2.658, 6.7], [-6.135, 12.403, 5.5], [-4.6, 9.745, 5.5], [-7.669, 9.745, 5.5], [-3.066, 7.088, 5.5], [-1.532, 9.745, 5.5], [-1.532, 4.43, 5.5], [0.003, 7.088, 5.5], [0.003, 1.773, 5.5], [1.537, 4.43, 5.5], [-9.203, 12.403, 5.5], [-7.669, 15.06, 5.5], [-8.202, 15.118, 19.375], [-9.598, 17.554, 19.368], [-11.007, 19.983, 19.372], [-12.421, 22.409, 19.386], [-13.833, 24.835, 19.402], [-15.239, 27.267, 19.412], [-5.902, 16.422, 19.414], [-7.309, 18.871, 19.414], [-8.725, 21.316, 19.414], [-14.745, 21.099, 19.415], [-16.152, 23.534, 19.408], [-17.549, 25.969, 19.392], [-8.647, 13.212, 21.41], [-10.052, 15.658, 21.402], [-11.462, 18.102, 21.401], [-12.878, 20.543, 21.407], [-14.293, 22.982, 21.418], [-15.702, 25.419, 21.432], [-6.364, 14.567, 21.44], [-7.762, 16.998, 21.441], [-9.163, 19.426, 21.441], [-10.568, 21.85, 21.442], [-11.976, 24.279, 21.437], [-13.381, 26.714, 21.424], [-8.187, 15.119, 23.459], [-9.593, 17.555, 23.459], [-11.0, 19.991, 23.459], [-12.406, 22.427, 23.459], [-13.813, 24.863, 23.459], [-15.219, 27.3, 23.459], [-5.885, 16.448, 23.459], [-7.292, 18.884, 23.459], [-8.698, 21.32, 23.459], [-14.708, 21.099, 23.459], [-16.114, 23.535, 23.459], [-17.521, 25.971, 23.459], [-8.634, 13.237, 25.454], [-10.041, 15.673, 25.454], [-11.447, 18.109, 25.454], [-12.854, 20.545, 25.454], [-14.26, 22.981, 25.454], [-15.667, 25.417, 25.454], [-6.333, 14.565, 25.454], [-7.739, 17.002, 25.454], [-9.146, 19.438, 25.454], [-10.552, 21.874, 25.454], [-11.959, 24.31, 25.454], [-13.365, 26.746, 25.454]]}, "work_of_adhesion_is_capped": "The calculated work to part is larger than the metal's own work of cohesion, so the work of adhesion is the latter. The work to part is the interface's, and a margin of under about 0.1 J/m² doesn't settle which would break first.", "notes_on_the_results": {"warnings": ["By PET-MAD's energies of known phases, these two would react, by 0.11 eV an atom. This is their contact before any new phase has grown."]}, "run_times": ["search of a film's placings with PET-MAD (136 atoms): 75 s on 16 vCPUs (AMD EPYC).", "r²SCAN+rVV10 relaxation of a slab, 5 runs (48 to 136 atoms): 62 to 313 s each on 16 vCPUs (Intel Xeon)."]}